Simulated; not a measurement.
{"title": "an adsorbed RhF taking F from the terrace, and leaving as RhF₂, on Rh(111) with 9 F on the cell's terrace", "sort": "a metal adatom's uptake of a ligand, and its desorption", "process": "chemical etching, by neutral molecules or atoms in a vacuum, with no ions, light or solvent", "equation": "*RhF + *F → RhF₂(g)", "notation": "A star marks an atom or group that is bound to the metal, and (g) one molecule in the gas. The adatom is written with every ligand that touches it, whether or not that also touches the terrace.", "surface": "Rh(111), with one Rh adatom as *RhF, and 9 further F on the terrace in each cell (9.1 per nm²). A learned potential relaxed 240 arrangements, and DFT 3 of the lowest that have just those ligands on the adatom, a further F near it and a whole terrace. The lowest that kept those ligands and the terrace in DFT is used, and another form may be lower.", "series": [{"series": "A metal's adatom takes a ligand from the terrace and desorbs (the element that it takes: F; the atoms of that element that it already has: 1; its other ligands, which are O atoms: 0; the atoms of that element on the cell's terrace: 9)", "what_changes": "the metal and its face", "here": "Rh on Rh(111)"}, {"series": "A metal's adatom takes a ligand from the terrace and desorbs (the metal and its face: Rh on Rh(111); the atoms of that element that it already has: 1; its other ligands, which are O atoms: 0; the atoms of that element on the cell's terrace: 9)", "what_changes": "the element that it takes", "here": "F"}, {"series": "A metal's adatom takes a ligand from the terrace and desorbs (the metal and its face: Rh on Rh(111); the element that it takes: F; its other ligands, which are O atoms: 0; the atoms of that element on the cell's terrace: 9)", "what_changes": "the atoms of that element that it already has", "here": 1}, {"series": "A metal's adatom takes a ligand from the terrace and desorbs (the metal and its face: Rh on Rh(111); the element that it takes: F; the atoms of that element that it already has: 1; its other ligands, which are O atoms: 0)", "what_changes": "the atoms of that element on the cell's terrace", "here": 9}], "method": {"slab": "The slab was cut from the bulk crystal, with 4 atomic layers. The lowest 2 are held at the bulk's places. For this record DFT relaxed all but the 32 held atoms of the slab's 75 (Rh₆₅F₁₀), in a periodic cell of 10.71 by 10.71 Å at 120° (0.99 nm²) that is 22.5 Å high.", "dft": "Plane-wave PAW DFT, with a cutoff of 570 eV (around which the plane waves fade out), a 3×3 mesh of k-points centred on Γ, Gaussian smearing of 0.2 eV and a dipole correction. Each gas is one molecule in a box, at the same cutoff. Structures were converged on r²SCAN+rVV10's own forces, to 0.03 eV/Å unless a doubt says otherwise, by our optimiser, in which a learned potential only chooses the next point. Each energy is then a single point with a search for lower electronic states, magnetic ones included. That search keeps the metal's magnetic order.", "search": "Paths were searched with the potential PET-MAD (PET-MAD-S 1.6, learned from r²SCAN without spin), with D3(BJ) added. From 8 choices of reacting atoms it relaxed 392 poses with the bonds half made, tried to climb from 43 of them to saddles, and drove the bonds from 40 other starts, and found 67 paths, repeats included. The choices were of these sorts: with F pulled along the terrace; with F pulled off the terrace. 7 of the lowest paths were then tried in DFT. The record gives the lowest, preferring those without side reactions. Each saddle has a negative curvature in DFT, and was followed down on both sides. A lower path, or another reaction altogether, may exist. Beside those counts, a second search from 69 new starts, with another learned potential, offered DFT two further paths. The path that is given came from it.", "zero_point_terms": "They are harmonic, from the vibrations of 8 atoms at and around the reacting bonds, with all the others held.", "warnings": "The optimiser's points go through the program's interface for dynamics, which can warn of a trajectory's energy whenever the search jumps to an unrelated structure. A real change of electronic state at a given structure shows against its single point, and is then listed as a doubt."}, "known_errors": ["This sort of step hasn't been checked against measurements. In a related check of 14 measured bonds of H, O, Cl and I atoms to metals, r²SCAN+rVV10 overbound by a mean 12% (28% in the four with a halogen), where RPBE erred by 5%.", "In 25 such steps whose site and path were searched again, from other seeds and harder, the barrier moved by a mean 0.09 eV (16%). It fell by 0.1 to 0.2 eV in four, and rose by 0.1 to 0.5 eV in six. ", "Energies are electronic ones, extrapolated to no smearing, with no zero-point, thermal or entropy terms and no spin–orbit coupling. They hold for this slab and coverage, and the slab's size wasn't varied for this case.", "The adatom stands for one that a step edge, an ion or earlier etching has supplied, and the cost of making it isn't included. Real metals often etch through a thicker reacted layer, or as dimers and trimers, which weren't calculated."], "doubts": ["The leaving molecule has an open shell, for which semilocal DFT without spin–orbit coupling is less sure. That bears only on the energies to the gas.", "Some of these results are doubtful; see the notes after them."], "reacting_bonds": {"mechanism_searched": "The adatom binds one more F, which may also stay bound to the terrace. The path ends at the adsorbed RhF₂, if that has a minimum, and the desorption is then given only as an energy.", "bonds_to_form": ["Rh65–F68"], "bonds_free_to_break_or_stay": ["Rh56–F68", "Rh55–F68", "Rh60–F68"]}, "outcome": "One saddle was found on the path. The step's largest rise is from the path's end to the products apart. At the path's end the new ligand is on 1 terrace atom.", "values": [{"quantity": "barrier", "definition": "The energy of the saddle less that of the surface before the step.", "eV": {"r²SCAN+rVV10": 0.03, "rev-vdW-DF2": 0.01, "RPBE": -0.03}, "agreement": "The slab's 2 methods with dispersion span 0.02 eV.", "zero_point_term_to_add_eV": {"r²SCAN+rVV10": -0.01}}, {"quantity": "reverse barrier", "definition": "The energy of the saddle less that of the path's end.", "eV": {"r²SCAN+rVV10": 1.11, "rev-vdW-DF2": 0.96, "RPBE": 0.75}, "agreement": "The slab's 2 methods with dispersion span 0.15 eV, or 14% of r²SCAN+rVV10's value.", "zero_point_term_to_add_eV": {"r²SCAN+rVV10": -0.04}}, {"quantity": "largest rise", "definition": "Each method's own largest rise from one state to a later one, between the reactants and the products, among the states that it calculated. In r²SCAN+rVV10 it's from the path's end to the products apart.", "eV": {"r²SCAN+rVV10": 2.57, "rev-vdW-DF2": 2.29, "RPBE": 0.85}, "agreement": "The slab's 2 methods with dispersion span 0.28 eV, or 11% of r²SCAN+rVV10's value.", "zero_point_term_to_add_eV": {"r²SCAN+rVV10": -0.04}}, {"quantity": "reaction energy", "definition": "The energy of the products apart less that of the surface before the step. It's negative where the step releases energy. The surface after is the lowest of 3 relaxed forms.", "eV": {"r²SCAN+rVV10": 1.48, "rev-vdW-DF2": 1.35, "RPBE": 0.06}, "agreement": "The slab's 2 methods with dispersion agree on the sign, and span 0.13 eV, or 9% of r²SCAN+rVV10's value. RPBE, without dispersion, has the same sign as r²SCAN+rVV10.", "zero_point_term_to_add_eV": {"r²SCAN+rVV10": -0.02}}, {"quantity": "reaction energy before anything leaves", "definition": "The energy of the path's end less that of the surface before the step. The path's end may not be the adsorbed product's lowest form.", "eV": {"r²SCAN+rVV10": -1.09, "rev-vdW-DF2": -0.95, "RPBE": -0.79}, "zero_point_term_to_add_eV": {"r²SCAN+rVV10": 0.03}}, {"quantity": "desorption energy of what leaves", "definition": "The energy of the products apart less that of the path's end. It includes the surface's relaxation afterwards, and no barrier to it was searched for. The path's end may not be the adsorbed product's lowest form.", "eV": {"r²SCAN+rVV10": 2.57, "rev-vdW-DF2": 2.29, "RPBE": 0.85}, "agreement": "The slab's 2 methods with dispersion agree on the sign, and span 0.28 eV, or 11% of r²SCAN+rVV10's value. RPBE, without dispersion, has the same sign as r²SCAN+rVV10.", "zero_point_term_to_add_eV": {"r²SCAN+rVV10": -0.04}}, {"quantity": "reaction energy to the lowest adsorbed product found", "definition": "The energy of the lowest adsorbed product of a separate search, to which no path was calculated, less that of the surface before the step. In it the adatom is on 3 terrace atoms, and has F at 1.97 Å (on 1 terrace atom) and F at 1.98 Å (on 1 terrace atom).", "eV": {"r²SCAN+rVV10": -1.31, "rev-vdW-DF2": -1.17, "RPBE": -1.01}, "agreement": "The slab's 2 methods with dispersion agree on the sign, and span 0.14 eV, or 11% of r²SCAN+rVV10's value. RPBE, without dispersion, has the same sign as r²SCAN+rVV10."}, {"quantity": "desorption energy from the lowest adsorbed product found", "definition": "The energy of the products apart less that of this adsorbed product. No barrier to it was searched for.", "eV": {"r²SCAN+rVV10": 2.79, "rev-vdW-DF2": 2.52, "RPBE": 1.07}, "agreement": "The slab's 2 methods with dispersion agree on the sign, and span 0.27 eV, or 10% of r²SCAN+rVV10's value. RPBE, without dispersion, has the same sign as r²SCAN+rVV10."}], "rate_constants": {"about": "log₁₀ of rates in s⁻¹ over one saddle at one site, by harmonic transition-state theory. Each takes its method's energies, and r²SCAN+rVV10's quantum vibrations of the atoms that the zero-point terms cover, with those under 50 cm⁻¹ raised to that. The spread is that of the methods with dispersion. It isn't the whole error, since tunnelling, other paths, anharmonic motion and the other atoms' entropy are left out. None is given where a barrier is too low for the theory, or from a molecule that the method binds by under 3kT. They haven't been checked against measurements, and aren't rates of growth or etching.", "tables": [{"of": "Backwards from the path's end over the saddle.", "rates": [{"celsius": 25, "log10_per_second": {"r²SCAN+rVV10": -4.6, "rev-vdW-DF2": -2.0, "RPBE": 1.4}, "spread_in_decades": 2.6}, {"celsius": 250, "log10_per_second": {"r²SCAN+rVV10": 3.4, "rev-vdW-DF2": 4.9, "RPBE": 6.9}, "spread_in_decades": 1.5}, {"celsius": 600, "log10_per_second": {"r²SCAN+rVV10": 7.7, "rev-vdW-DF2": 8.6, "RPBE": 9.8}, "spread_in_decades": 0.9}]}]}, "notes": ["In the surface after the step the other adsorbed F atoms are in the lowest arrangement that was relaxed for this record, so the energies to the gas include their rearranging.", "In rev-vdW-DF2 the atoms' moments differ much from r²SCAN+rVV10's in the surface before the step, the saddle, the path's end and the surface after the step.", "In RPBE the atoms' moments differ much from r²SCAN+rVV10's in the surface before the step, the saddle, the path's end and the surface after the step."], "states": {"about": "All of these are r²SCAN+rVV10's, unless a key names another method. An atom's number is its place in the cell, and a bonded neighbour is any atom within about 1.3 times the sum of the covalent radii, which at a saddle can be a mere contact. Energies count from the surface before the step, with any arriving gas far away. An imaginary wavenumber is from DFT's curvature along a direction that the optimiser's model gave, so its size is a lower limit. Atoms' moments are Hirshfeld's. Where a molecule has no bound empty level, its LUMO is a state of its box. A d band's centre is taken from 10 eV below the Fermi level to 5 eV above. The dipole is the whole cell's, and is positive where its positive end is on top.", "in_order": [{"state": "the surface before the step", "is": "a minimum", "energy_eV": 0.0, "lengths_Å": {"Rh65–F68": 3.14, "Rh56–F68": 2.09, "Rh55–F68": 2.21, "Rh60–F68": 2.3}, "bonded_neighbours_Å": {"Rh55": "F73 2.09, F68 2.21, 9 Rh at 2.59 to 2.76", "Rh56": "F68 2.09, 10 Rh at 2.50 to 2.76", "Rh60": "F72 2.15, F68 2.30, 9 Rh at 2.58 to 2.76", "Rh65": "F66 1.84, Rh52 2.41, Rh56 2.50, Rh53 2.52", "F68": "Rh56 2.09, Rh55 2.21, Rh60 2.30"}, "bader_charges_e": {"Rh55": 0.4, "Rh56": 0.21, "Rh60": 0.34, "Rh65": 0.69, "F68": -0.59}, "moments_muB": {"cell": 5.58, "Rh55": -0.21, "Rh56": 0.02, "Rh60": -0.32, "Rh65": 1.0, "F68": -0.03}, "work_function_eV": 7.55, "d_band_centres_from_the_fermi_level_eV": {"Rh55": -2.24, "Rh56": -2.31, "Rh60": -2.15, "Rh65": -1.81}, "cell's_moment_by_method_muB": {"r²SCAN+rVV10": 5.6, "rev-vdW-DF2": 0.2, "RPBE": 0.8}, "dipole_e_Å": -1.28}, {"state": "the path's start", "is": "a minimum", "energy_eV": 0.0, "lengths_Å": {"Rh65–F68": 3.14, "Rh56–F68": 2.09, "Rh55–F68": 2.21, "Rh60–F68": 2.3}}, {"state": "the saddle", "is": "a saddle", "energy_eV": 0.03, "lengths_Å": {"Rh65–F68": 2.79, "Rh56–F68": 2.02, "Rh55–F68": 2.39, "Rh60–F68": 2.54}, "angles_deg": {"Rh56–F68–Rh65": 60, "Rh55–F68–Rh65": 123, "Rh60–F68–Rh65": 123}, "imaginary_wavenumber_per_cm": 111, "bonded_neighbours_Å": {"Rh55": "F73 2.10, F68 2.39, 9 Rh at 2.61 to 2.75", "Rh56": "F68 2.02, 10 Rh at 2.51 to 2.73", "Rh60": "F72 2.12, 9 Rh at 2.57 to 2.74", "Rh65": "F66 1.85, Rh52 2.42, Rh56 2.51, Rh53 2.53", "F68": "Rh56 2.02, Rh55 2.39"}, "bader_charges_e": {"Rh55": 0.35, "Rh56": 0.22, "Rh60": 0.31, "Rh65": 0.72, "F68": -0.6}, "moments_muB": {"cell": 5.69, "Rh55": -0.2, "Rh56": 0.04, "Rh60": -0.24, "Rh65": 1.16, "F68": 0.0}, "work_function_eV": 7.6, "dipole_e_Å": -1.31}, {"state": "the path's end", "is": "a minimum", "energy_eV": -1.09, "lengths_Å": {"Rh65–F68": 1.96, "Rh56–F68": 2.11, "Rh55–F68": 3.59, "Rh60–F68": 3.66}, "bonded_neighbours_Å": {"Rh55": "F73 2.04, 9 Rh at 2.60 to 2.72", "Rh56": "F68 2.11, 10 Rh at 2.62 to 3.11", "Rh60": "F72 2.08, 9 Rh at 2.59 to 2.74", "Rh65": "F66 1.95, F68 1.96, Rh52 2.50, Rh53 2.50, Rh56 3.11, Rh49 3.14", "F68": "Rh65 1.96, Rh56 2.11"}, "bader_charges_e": {"Rh55": 0.28, "Rh56": 0.26, "Rh60": 0.29, "Rh65": 0.79, "F68": -0.59}, "moments_muB": {"cell": 4.67, "Rh55": -0.04, "Rh56": -0.07, "Rh60": -0.13, "Rh65": 0.74, "F68": 0.05}, "work_function_eV": 6.8, "dipole_e_Å": -0.87, "other_bonds_since_the_reactants": "Rh49–F66 and Rh58–F67 formed, and Rh49–F69, Rh53–F67, Rh56–Rh65 and Rh61–F72 parted"}, {"state": "the surface after the step", "is": "a minimum", "bonded_neighbours_Å": {"Rh55": "F71 2.08, 9 Rh at 2.61 to 2.70", "Rh56": "F69 2.15, 9 Rh at 2.59 to 2.70", "Rh60": "F75 2.12, 9 Rh at 2.61 to 2.72"}, "bader_charges_e": {"Rh55": 0.23, "Rh56": 0.25, "Rh60": 0.23}, "moments_muB": {"cell": 4.03, "Rh55": -0.15, "Rh56": -0.23, "Rh60": -0.12}, "work_function_eV": 7.17, "cell's_moment_by_method_muB": {"r²SCAN+rVV10": 4.0, "rev-vdW-DF2": 0.0, "RPBE": 0.0}, "dipole_e_Å": -1.08}, {"state": "the leaving gas", "is": "a molecule of RhF₂", "lengths_Å": {"Rh65–F68": 1.84}, "bonded_neighbours_Å": {"Rh65": "F68 1.84, F66 1.84", "F68": "Rh65 1.84"}, "bader_charges_e": {"Rh65": 1.16, "F68": -0.58}, "moments_muB": {"molecule": 3.0, "Rh65": 2.44, "F66": 0.28, "F68": 0.28}, "homo_lumo_gap_eV": {"r²SCAN+rVV10": 1.4}}]}, "structures": {"about": "Positions in Å of the reacting groups and the atoms that hold them, with the vacuum along +z. The minima and saddles are r²SCAN+rVV10's. The slab is periodic in its plane, so two bonded atoms may be printed a cell apart.", "the path's start": "Rh49 0.00 6.13 12.49; Rh52 1.29 3.84 12.45; Rh53 2.63 6.21 12.58; Rh55 5.40 1.48 12.53; Rh56 4.01 3.87 12.57; Rh60 6.74 3.84 12.49; Rh65 2.47 4.52 14.43; F66 2.44 4.07 16.22; F68 5.24 3.08 14.06", "the saddle": "Rh49 0.00 6.13 12.49; Rh52 1.31 3.84 12.45; Rh53 2.64 6.19 12.59; Rh55 5.40 1.51 12.52; Rh56 4.04 3.84 12.55; Rh60 6.73 3.83 12.49; Rh65 2.52 4.48 14.44; F66 2.11 4.49 16.24; F68 4.97 3.16 14.21", "the path's end": "Rh49 0.02 6.20 12.50; Rh52 1.34 3.88 12.48; Rh53 2.67 6.14 12.48; Rh55 5.36 1.55 12.49; Rh56 4.00 3.83 12.51; Rh60 6.65 3.83 12.50; Rh65 2.02 5.00 14.61; F66 0.40 6.11 14.56; F68 3.64 3.91 14.59"}, "notes_on_the_results": {"doubts": ["Another form of this site took a further ligand with no barrier as DFT relaxed it, and ended 2.12 eV below the one that is used.", "In r²SCAN+rVV10 this slab is slightly lower with weak magnetic moments, which are probably an artefact of the functional.", "The program warned of the electronic state or energy of the lowest adsorbed product (misaligned moment).", "The program warned of the electronic state or energy of the surface after the step (unconfirmed state)."]}, "run_times": ["search for an adatom's site with the learned potential PET-MAD and D3(BJ), 2 runs (75 atoms): 453 to 738 s each on 16 vCPUs (AMD EPYC).", "r²SCAN+rVV10 relaxation, with the learned potential PET-MAD choosing the steps, 13 runs (72 to 75 atoms): 185 to 11,097 s each on 16 vCPUs (AMD EPYC, Intel Xeon, Intel Xeon 6975P-C).", "r²SCAN+rVV10 single point, with a search for lower electronic states, 16 runs (72 to 75 atoms): 527 to 5,065 s each on 16 vCPUs (AMD EPYC, AMD EPYC 9755, Intel Xeon).", "r²SCAN+rVV10 relaxations of a molecule in the DFT code, from several shapes and spins (3 atoms): 1,149 s on 8 vCPUs (AMD EPYC).", "starts for a second search with the learned potential PET-MAD and D3(BJ), 2 runs (75 atoms): 136 to 165 s each on 8 vCPUs (Intel Xeon).", "searches for saddles and their ends with a learned potential, and not DFT, 2 runs (75 atoms): 20 to 26 s each on one shared H100.", "single points on a second search's paths with the learned potential PET-MAD and D3(BJ), 2 runs (75 atoms): 68 to 87 s each on 4 vCPUs (Intel Xeon).", "search for the step's paths with the learned potential PET-MAD and D3(BJ), 2 runs (75 atoms): 555 to 1,353 s each on 16 vCPUs (AMD EPYC).", "r²SCAN+rVV10 search for saddles and their ends in the DFT code, with the learned potential PET-MAD choosing the steps (75 atoms): 8,062 s on 16 vCPUs (AMD EPYC).", "relaxations with the learned potential PET-MAD and D3(BJ) (72 atoms): 717 s on 8 vCPUs (AMD EPYC).", "r²SCAN+rVV10 relaxation of a molecule in the DFT code, with the learned potential PET-MAD choosing the steps, 2 runs (3 atoms): 152 to 155 s each on 8 vCPUs (Intel Xeon).", "r²SCAN+rVV10 single point of a molecule in the DFT code, with a search for lower electronic states, 2 runs (3 atoms): 112 to 141 s each on 8 vCPUs (Intel Xeon).", "rev-vdW-DF2 single point of a molecule in the DFT code, with a search for lower electronic states (3 atoms): 36 s on 8 vCPUs (Intel Xeon).", "RPBE single point of a molecule in the DFT code, with a search for lower electronic states (3 atoms): 52 s on 8 vCPUs (Intel Xeon).", "rev-vdW-DF2 single point, with a search for lower electronic states, 2 runs (75 atoms): 338 to 441 s each on 16 vCPUs (AMD EPYC, Intel Xeon).", "RPBE single point, with a search for lower electronic states, 2 runs (75 atoms): 369 to 478 s each on 16 vCPUs (Intel Xeon).", "rev-vdW-DF2 single points on 3 structures in the DFT code, with a search for lower electronic states (75 atoms): 1,851 s on 16 vCPUs (Intel Xeon).", "RPBE single points on 3 structures in the DFT code, with a search for lower electronic states (75 atoms): 834 s on 16 vCPUs (AMD EPYC).", "r²SCAN+rVV10 force constants by finite differences in the DFT code, 4 runs (72 to 75 atoms): 3,133 to 5,370 s each on 16 vCPUs (AMD EPYC, Intel Xeon).", "r²SCAN+rVV10 force constants by finite differences in the DFT code (3 atoms): 313 s on 8 vCPUs (Intel Xeon)."]}